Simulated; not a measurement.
{"formula": "CeAu4Si2", "space_group": "Cmmm", "property": "a calculation that gave no result", "of": {"calculation": "magnetocrystalline anisotropy", "settings": {"functional": "r2SCAN", "self-consistent": false}}, "method": {"name": "magnetocrystalline anisotropy, for the crystal as relaxed in r²SCAN", "program": "dft"}, "notes": ["The remaining notes are on the crystal's structure and ground state.", "r²SCAN leaves the 4f electron of trivalent Ce at the Fermi level, which can make an insulator a metal. A partly filled 4f shell has several states in r²SCAN, and a calculation can end in one that is up to 0.1 eV per atom above the lowest.", "r²SCAN can give a metal moments that are too large, or that the real one lacks, and can choose the wrong order."], "caution": "The crystal's structure or ground state is in some doubt; see the notes after the results.", "structure": {"cell": {"a": 4.385, "b": 13.661, "c": 4.396}, "sites": [["Ce", "2a", 0, 0, 0], ["Au", "4i", 0, 0.3253, 0], ["Au", "4j", 0, 0.1742, 0.5], ["Si", "4j", 0, 0.413, 0.5]], "relaxed_in": "r²SCAN", "starting_structure": "a calculated one from the Materials Project"}, "ground_state": {"method": "r²SCAN", "program": "dft", "energy_above_hull_meV_per_atom": 0, "magnetic_order": "ferromagnetic", "kind_of_order_is_decided_in_this_method": false}, "notes_on_the_results": {"notes": ["The anisotropy is not settled, since the spins' response to spin–orbit coupling could not be solved.", "The remaining notes are on the crystal's structure and ground state.", "The magnetic order is undecided, since the lowest states are too close to rank with confidence."]}, "run_times": {"this_calculation": ["r²SCAN single point with force-theorem magnetic anisotropy, stopped by an error (7 atoms, 288 k-points, spin-polarised): 31 s on 16 vCPUs (AMD EPYC)."]}}